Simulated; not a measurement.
{"material": "ZnO with Be on 25% of the cation sites, as a (0001) film at -1% biaxial strain", "series": ["ZnO with n Be on cation sites, in a cell of 48 formula units, as a film at -1% strain: the number n changes", "ZnO with 12 Be on cation sites, in a cell of 48 formula units, as a film: the strain changes", "ZnO with 12 X on cation sites, in a cell of 48 formula units, as a film at -1% strain: the element X changes"], "method": "Plane-wave PAW DFT in our DFT code, with static nuclei, in a neutral periodic cell of 48 formula units, Zn36Be12O48. Structures were searched with the learned potential PET-MAD, which also proposed the steps, and relaxed on r²SCAN+rVV10's forces at the k-point (¼, ¼, ¼). Values in r²SCAN, PBEsol and LDA are each relaxed again in that functional, on its own lattice, and HSE06's are single points on the r²SCAN+rVV10 structures. Energies, gaps and charges are taken on four k-points that include Γ, after a search for lower electronic states, which also tries spin in the main method, and in the others if the gap is narrow. A gap is between the last filled and the first empty level there, a defect's included. The smooth cutoff is centred at 570 eV, or 510 eV in HSE06. The film is a bulk cell with no surfaces, whose plane is held at this strain from the same composition's stress-free wurtzite phase (positive is tensile). Its height is free. The cations are in one fixed quasi-random arrangement. Coordinations are Hoppe's effective ones, with their weighted bond lengths. The layered structure is the wurtzite's own cell, relaxed with each column's mean buckling held at zero, so it needn't be a minimum. Two cells' levels are lined up by the mean electrostatic potential at their O atoms. There is no vibrational, surface or interface energy.", "known_errors": ["The checks against measurements give mean differences, for r²SCAN+rVV10 unless another method is named. Our marks were set beforehand. A value's is in brackets, and changes between compositions or stresses have to be within 50% of their size, with 80% going the right way.", "The lattice constant a, against AlScN and GaScN films: 0.8% off on 13 values (mark 1%); the changes are 31% off; 9 of 9 go the right way. This met our marks.", "The ratio c/a, against AlScN, AlBN, GaScN and ZnMgO films: 0.9% off on 20 values (mark 1.5%); the changes are 33% off; 12 of 12 go the right way. This met our marks.", "The HSE06 gap, against AlScN, AlBN, AlYN and ZnMgO films: 12% off on 13 values (mark 10%); the changes are 39% off; 7 of 8 go the right way. This missed our marks.", "The dopant's share past which rock salt is lower than wurtzite, against where it first appears in films: 33% off on 4 values (mark 25%). This missed our marks. It's 49% against 35 to 40% in AlScN, 37% against 58% in ZnMgO, and 19% against 30% in AlCrN.", "Other dopants weren't checked, nor the effects of vacancies or strain.", "VASP's r²SCAN+rVV10 differs by 1% on 7 energies (of 339 meV per formula unit on average).", "In undoped crystals, on 33 energies (of 350 meV per formula unit on average), the differences from the RPA are 3% for r²SCAN+rVV10, 5% for r²SCAN, 9% for PBEsol, 6% for LDA and 4% for HSE06.", "A doped cell's stress-free phases are searched twice, the second time harder. So a lower form may remain.", "Another quasi-random arrangement of the dopants changed 36 energies between phases by 5% on average, and 27 meV per formula unit at most."], "energy_over_the_wurtzite_phase_meV_per_formula_unit": {"layered hexagonal (held flat)": {"r²SCAN+rVV10": 266.5, "r²SCAN": 249.9, "PBEsol": 256.9, "LDA": 288.2, "HSE06": 253.7, "methods_agree_on_the_sign": "yes"}}, "lowest_of_these": {"r²SCAN+rVV10": "wurtzite", "r²SCAN": "wurtzite", "PBEsol": "wurtzite", "LDA": "wurtzite", "HSE06": "wurtzite"}, "changes": {"from": "ZnO with Be on 25% of the cation sites, as a (0001) film at 0% biaxial strain", "the layered hexagonal (held flat) phase's energy over the wurtzite phase's, in meV per formula unit": {"r²SCAN+rVV10": 31.1, "r²SCAN": 26.1, "PBEsol": 25.6, "LDA": 31.0, "HSE06": 21.8, "methods_agree_on_the_sign": "yes"}, "the wurtzite phase's gap, in eV": {"r²SCAN+rVV10": 0.0, "r²SCAN": 0.0, "PBEsol": -0.01, "LDA": -0.01, "HSE06": 0.0, "methods_agree_on_the_sign": "too close to tell"}, "the wurtzite phase's last filled and first empty levels, in eV": {"HSE06": [0.04, 0.05]}}, "phases": {"wurtzite": {"search": "PET-MAD relaxed 17 starts, of which 17 kept this phase, and r²SCAN+rVV10 refined 1.", "r²SCAN+rVV10": {"a_A": 3.058, "c_A": 5.022, "c_over_a": 1.642, "mean_u": 0.376, "least_and_most_buckling_of_a_column_A": [0.53, 0.84], "volume_per_cation_site_A3": 20.33, "by_element": {"Zn": {"coordination": 4.0, "bond_A": 1.951, "bader_charge_e": 1.28}, "Be": {"coordination": 3.9, "bond_A": 1.678, "bader_charge_e": 1.76}, "O": {"coordination": 3.4, "bond_A": 1.836, "bader_charge_e": -1.4}}, "mean_stress_in_the_plane_GPa": -2.8}, "r²SCAN": {"a_A": 3.067, "c_A": 5.034}, "PBEsol": {"a_A": 3.061, "c_A": 5.036}, "LDA": {"a_A": 3.024, "c_A": 4.981}, "gap_eV": {"r²SCAN+rVV10": 2.09, "r²SCAN": 2.12, "PBEsol": 1.55, "LDA": 1.68, "HSE06": 3.42}}, "layered hexagonal (held flat)": {"r²SCAN+rVV10": {"a_A": 3.058, "c_A": 5.148, "c_over_a": 1.684, "mean_u": 0.5, "least_and_most_buckling_of_a_column_A": [0.0, 0.0], "volume_per_cation_site_A3": 20.84, "by_element": {"Zn": {"coordination": 3.4, "bond_A": 1.893, "bader_charge_e": 1.3}, "Be": {"coordination": 3.0, "bond_A": 1.545, "bader_charge_e": 1.75}, "O": {"coordination": 2.6, "bond_A": 1.724, "bader_charge_e": -1.41}}, "mean_stress_in_the_plane_GPa": -14.2}, "r²SCAN": {"a_A": 3.067, "c_A": 5.264}, "PBEsol": {"a_A": 3.061, "c_A": 5.285}, "LDA": {"a_A": 3.024, "c_A": 5.149}, "gap_eV": {"r²SCAN+rVV10": 2.07, "r²SCAN": 2.07, "PBEsol": 1.56, "LDA": 1.7, "HSE06": 3.44}, "last_filled_and_first_empty_levels'_shifts_from_the_wurtzite_phase_eV": {"HSE06": [0.09, 0.11]}}}, "r²SCAN+rVV10_structure_of_the_wurtzite_phase": {"cell_A": [[9.173, 0.0, 0.0], [0.0, 10.592, 0.0], [0.0, 0.0, 10.043]], "fractional_positions": {"Zn": "0.0082 0.9861 0.9989; 0.1821 0.2436 0.9930; 0.9948 0.1727 0.2473; 0.1696 0.4251 0.2578; 0.0092 0.9964 0.5019; 0.1790 0.2482 0.5083; 0.0043 0.1624 0.7510; 0.1816 0.4202 0.7417; 0.0022 0.5067 0.0083; 0.0063 0.6751 0.2382; 0.1823 0.9114 0.2485; 0.0025 0.5057 0.4930; 0.1848 0.7482 0.5004; 0.0109 0.6701 0.7618; 0.1903 0.9132 0.7544; 0.3395 0.1639 0.2445; 0.4987 0.4218 0.2483; 0.4864 0.2525 0.5115; 0.3406 0.5035 0.9907; 0.4901 0.7543 0.0085; 0.4971 0.9089 0.2471; 0.4889 0.7465 0.4959; 0.4903 0.9177 0.7566; 0.8267 0.2479 0.0048; 0.6558 0.1770 0.2341; 0.6547 0.0064 0.4986; 0.8289 0.2552 0.4938; 0.6516 0.1724 0.7606; 0.8277 0.4172 0.7501; 0.6532 0.4888 0.0106; 0.8246 0.7528 0.0052; 0.8223 0.9161 0.2467; 0.6570 0.4986 0.4961; 0.8285 0.7495 0.4998; 0.6509 0.6536 0.7501; 0.8254 0.9146 0.7592", "Be": "0.1865 0.7526 0.9988; 0.3465 0.0004 0.9965; 0.4933 0.2410 0.9860; 0.3360 0.0043 0.5008; 0.3377 0.1661 0.7516; 0.4894 0.4124 0.7484; 0.3416 0.6588 0.2461; 0.3371 0.5038 0.4948; 0.3365 0.6632 0.7481; 0.6535 0.0061 0.0040; 0.8307 0.4274 0.2533; 0.6643 0.6599 0.2546", "O": "0.0033 0.9948 0.1936; 0.1696 0.2559 0.1872; 0.0046 0.1702 0.4418; 0.1903 0.4257 0.4556; 0.0069 0.9856 0.6970; 0.1895 0.2387 0.7039; 0.9995 0.1612 0.9447; 0.1658 0.4175 0.9356; 0.9819 0.4950 0.2018; 0.1996 0.7394 0.1719; 0.0069 0.6791 0.4323; 0.1943 0.9246 0.4451; 0.0002 0.5006 0.6869; 0.1930 0.7367 0.6926; 0.0236 0.6911 0.9580; 0.1988 0.9073 0.9513; 0.3392 0.0012 0.1581; 0.4893 0.2620 0.1501; 0.3356 0.1447 0.4360; 0.4738 0.4226 0.4412; 0.3388 0.0243 0.6718; 0.4734 0.2610 0.7031; 0.3516 0.1493 0.9240; 0.4956 0.3923 0.9181; 0.3338 0.5193 0.1838; 0.5014 0.7261 0.2044; 0.3335 0.6427 0.4161; 0.4762 0.9235 0.4424; 0.3546 0.5126 0.6836; 0.4773 0.7435 0.6927; 0.3207 0.6753 0.9187; 0.5014 0.9321 0.9521; 0.6585 0.0043 0.1681; 0.8281 0.2792 0.1982; 0.6540 0.1760 0.4279; 0.8315 0.4242 0.4185; 0.6602 0.0029 0.6895; 0.8293 0.2441 0.6875; 0.6449 0.1584 0.9549; 0.8322 0.4206 0.9406; 0.6817 0.5092 0.2052; 0.8073 0.7386 0.1987; 0.6612 0.6677 0.4198; 0.8292 0.9229 0.4395; 0.6391 0.4785 0.6903; 0.8279 0.7404 0.6945; 0.6569 0.6608 0.9417; 0.8052 0.9311 0.9526"}}, "run_times": ["one phase's search with PET-MAD, and its r²SCAN+rVV10 relaxations in our DFT code, 2 runs (96 atoms): 110 to 216 s each on 8 vCPUs (AMD EPYC, Intel Xeon).", "one phase's r²SCAN+rVV10 relaxations in our DFT code as a clamped film, with starts and steps from PET-MAD (96 atoms): 63 s on 8 vCPUs (AMD EPYC).", "one route's r²SCAN+rVV10 relaxations and elastic bands in our DFT code, with starts and steps from PET-MAD (96 atoms): 688 s on 8 vCPUs (AMD EPYC 9755).", "r²SCAN+rVV10 single points in our DFT code, with a search for lower electronic states and Bader charges (96 atoms): 465 s on 8 vCPUs (AMD EPYC 9755).", "the phases, bands and saddle relaxed again in r²SCAN, in our DFT code, with steps from PET-MAD (96 atoms): 1,086 s on 8 vCPUs (AMD EPYC 9755).", "r²SCAN single points in our DFT code, with a search for lower electronic states (96 atoms): 100 s on 8 vCPUs (AMD EPYC 9755).", "the phases, bands and saddle relaxed again in PBEsol, in our DFT code, with steps from PET-MAD (96 atoms): 420 s on 8 vCPUs (AMD EPYC 9755).", "PBEsol single points in our DFT code, with a search for lower electronic states (96 atoms): 90 s on 8 vCPUs (AMD EPYC 9755).", "the phases, bands and saddle relaxed again in LDA, in our DFT code, with steps from PET-MAD (96 atoms): 809 s on 8 vCPUs (AMD EPYC 9755).", "LDA single points in our DFT code, with a search for lower electronic states (96 atoms): 56 s on 8 vCPUs (AMD EPYC 9755).", "HSE06 single points in our DFT code, with a search for lower electronic states (96 atoms): 29 s on one H100."]}